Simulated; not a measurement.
{"formula": "La2CuO4", "space_group": "Cmce", "property": "electronic permittivity and Born charges", "method": {"name": "HSE06 perturbation theory, with the ions held, on the structure from r²SCAN, in its magnetic order", "program": "dft", "known_error": "In our tests of HSE06 on 15 magnetic insulators, beside four in which it gave no value or didn't finish, the electronic permittivity was typically 6% from the measured one, and no crystal's mean error was much over 10%, except in two compounds of Eu, whose values were 20 and 51% too high."}, "notes": ["The indices and the reflectance, at normal incidence, hold well below the gap and above the vibrations, and the polarisability is by Clausius and Mossotti's relation. A single permittivity is a mean over directions, and the single index and the reflectance follow from the mean electronic permittivity. The principal indices are listed lowest first, and the birefringence is their spread.", "Tensors have x along a and y in the plane of a and b, and a Born tensor is that of the atom at its site's listed position, with a row for each direction of the field. An element's sites are numbered in the structure's order.", "The structure's stability wasn't tested in HSE06.", "The remaining notes are on the crystal's structure and ground state.", "A real form can lie above another if it is made at high pressure or temperature. DFT can also misrank two forms, as r²SCAN puts rutile above anatase, and hcp Co above bcc.", "r²SCAN can choose the wrong magnetic order, or give one to a crystal that really has none."], "caution": "Some of these results are doubtful; see the notes after them.", "structure": {"cell": {"a": 5.313, "b": 13.168, "c": 5.447}, "sites": [["La", "8f", 0, 0.1389, 0.4888], ["Cu", "4a", 0, 0, 0], ["O", "8e", 0.25, 0.4911, 0.25], ["O", "8f", 0, 0.1858, 0.0508]], "relaxed_in": "r²SCAN", "starting_structure": "a measured one from the Crystallography Open Database"}, "values": {"electronic_permittivity": 4.76, "refractive_index": 2.18, "principal_refractive_indices": [2.162, 2.173, 2.21], "birefringence": 0.048, "reflectance_below_the_gap": 0.138, "electronic_polarisability_Å3_per_formula_unit": 12.7, "electronic_permittivity_tensor": [[4.72, 0, 0], [0, 4.67, 0], [0, 0, 4.88]], "born_charges_e": [{"site": "La", "mean": 4.13, "tensor": [[3.72, 0, 0], [0, 4.74, -0.17], [0, -0.03, 3.92]]}, {"site": "Cu", "mean": 1.94, "tensor": [[2.06, 0, 0], [0, 1.53, 0.03], [0, -0.05, 2.25]]}, {"site": "O1", "mean": -2.4, "tensor": [[-2.36, 0, 0.19], [0, -2.35, 0], [0.18, 0, -2.5]]}, {"site": "O2", "mean": -2.7, "tensor": [[-2.4, 0, 0], [0, -3.15, 0.35], [0, 0.39, -2.55]]}]}, "measured": ["Measured: electronic permittivity 5.", "Measured: electronic permittivity 6 (optical reflectance)."], "ground_state": {"method": "r²SCAN", "program": "dft", "energy_above_hull_meV_per_atom": 25, "magnetic_order": "antiferromagnetic"}, "notes_on_the_results": {"notes": ["Where the gap without exact exchange is narrow or closed, as it is here, HSE06's electronic permittivity can be far off.", "The remaining notes are on the crystal's structure and ground state.", "The crystal lies 25 meV per atom above another structure of this formula, one from the Materials Project in space group I4/mmm.", "Without a U, the gap in r²SCAN of a compound with moments on an open d shell can be several times too narrow."]}, "run_times": {"this_property": ["HSE06 single point (14 atoms, 48 k-points, spin-polarised): 2.1 min on 16 vCPUs (AMD EPYC).", "HSE06 DFPT permittivity and Born charges with their ground state (14 atoms, 48 k-points, spin-polarised): 14 min on 16 vCPUs (AMD EPYC).", "Together these used 4.3 vCPU-hours."]}}